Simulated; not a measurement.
{"formula": "La3Pd4Au2", "space_group": "C2/m", "property": "electric field gradients and quadrupole couplings", "method": {"name": "r²SCAN", "program": "our DFT code", "known_error": "These runs use's own PAW data, which differ from the ground state's."}, "notes": ["The gradients are for atoms at rest. Vzz is the tensor's principal value of largest size. A coupling is the size of eQVzz/h, for the isotope's tabulated quadrupole moment Q (Stone, IAEA, INDC(NDS)-0833, 2021). A site's number counts its element's sites in the structure's order.", "Spin–orbit coupling is left out, which can move the gradients at and beside Au. In our tests it moved some heavy elements' by next to nothing, and Bi's in Bi₂Se₃ by over half."], "caution": "Some of these results are doubtful; see the notes after them.", "structure": {"cell": {"a": 11.358, "b": 4.337, "c": 9.271, "beta": 114.99}, "sites": [["La", "2a", 0, 0, 0], ["La", "4i", 0.3519, 0, 0.3141], ["Pd", "4i", 0.0804, 0, 0.4283], ["Pd", "4i", 0.2893, 0, 0.9467], ["Au", "4i", 0.3641, 0, 0.7054]], "relaxed_in": "r²SCAN", "starting_structure": "a calculated one from the Alexandria database"}, "values": {"sites": {"La1": {"Vzz_1e21_V_per_m2": -4.52, "asymmetry": 0.87, "isotope": "139La", "quadrupole_coupling_size_MHz": 22.5, "highest_NQR_line_MHz": 4.44}, "La2": {"Vzz_1e21_V_per_m2": -4.52, "asymmetry": 0.27, "isotope": "139La", "quadrupole_coupling_size_MHz": 22.5, "highest_NQR_line_MHz": 4.79}, "Pd1": {"Vzz_1e21_V_per_m2": -8.06, "asymmetry": 0.68, "isotope": "105Pd", "quadrupole_coupling_size_MHz": 129, "highest_NQR_line_MHz": 35.9}, "Pd2": {"Vzz_1e21_V_per_m2": 11.6, "asymmetry": 0.61, "isotope": "105Pd", "quadrupole_coupling_size_MHz": 184, "highest_NQR_line_MHz": 52.1}, "Au": {"Vzz_1e21_V_per_m2": 21.7, "asymmetry": 0.69, "Vzz_axis": "at 85° to its shortest bond (to Pd)", "isotope": "197Au", "quadrupole_coupling_size_MHz": 287, "highest_NQR_line_MHz": 155}}}, "ground_state": {"method": "r²SCAN", "program": "our DFT code", "energy_above_hull_meV_per_atom": 49, "magnetic_order": "none"}, "notes_on_the_results": {"notes": ["By Löwdin's projections in our DFT code, Au's d orbitals hold 9.66 electrons, and dxy + dx²−y² − (dxz + dyz)/2 − dz² is −0.01, with z along the axis of Vzz. These counts move charge from anions to cations, so they compare only between sites with like neighbours, and to about 0.03 electron. A positive imbalance makes Vzz more positive, but uneven p orbitals, which aren't counted, often outweigh it.", "The gradient at Pd1 and Pd2 is what is left of large parts that cancel. In our repeats of gradients over 0.3 × 10²¹ V/m² that passed our other checks, our DFT code's and VASP's sizes differed by over a quarter at 3 of 36 sites of Pd.", "The gradient at Au is less sure than the known error says. Those of linear gold(I) were 11 to 38% too small, and those of square-planar gold(III) up to 1.9 mm/s off, most of all where the measured one is near zero.", "At La1, La2, Pd1 and Pd2, a coarser mesh of k-points may change the gradient by up to a quarter, or by 0.04 × 10²¹ V/m² where it is small.", "Where the asymmetry is near 1, Vzz's sign and axis say little."]}, "run_times": {"this_property": ["Our DFT code, r²SCAN single point with electric field gradients (9 atoms, 1,920 k-points): 4.4 min on 16 vCPUs (Intel Xeon).", "Our DFT code, r²SCAN single point with electric field gradients on a coarser k-mesh as a check (9 atoms, 960 k-points): 2.1 min on 4 vCPUs (Intel Xeon).", "Our DFT code, r²SCAN single point (9 atoms, 480 k-points): 22 s on 16 vCPUs (AMD EPYC).", "Together these used 85 vCPU-minutes."]}}